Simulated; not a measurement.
{"formula": "HfTiO4", "space_group": "P1", "property": "large polarons", "method": {"name": "r²SCAN, by Fröhlich's model and Feynman's solution of it, from the band masses, the Born charges and the vibrations at Γ", "program": "dft", "known_error": "In our tests on six simple semiconductors and halides, the electrons' coupling lay within 20% of the value that follows from measurements in five (listed by Devreese, arXiv:cond-mat/0004497) and was half of it in CuCl (whose measured phonon we took from memory), and holes, edges of d or f bands and compounds of Pb, Bi or Po weren't tested."}, "notes": ["Spin–orbit coupling is left out. Where an edge is made of the levels of Hf, other than s levels, it can change that carrier's mass severalfold, and the other values change with the mass.", "Masses are in electron masses, at the polar phonons' energy from each band edge, and α is the Fröhlich coupling. The model leaves out short-range forces, which can trap a carrier whatever its α.", "Here k is in the reciprocal vectors of the cell that is given.", "The remaining notes are on the crystal's structure and ground state.", "In a wide-gap oxide of Ti, V, Nb, Ta, Mo or W, the gap in r²SCAN is typically 0 to 15% below the measured edge of absorption, by our tests."], "structure": {"cell": {"a": 4.753, "b": 5.609, "c": 10.083, "alpha": 90.34, "beta": 91.18, "gamma": 90.11}, "sites": [["Hf", "1a", 0, 0, 0], ["Hf", "1a", 0.004, 0.0089, 0.4955], ["Hf", "1a", 0.0099, 0.3785, 0.7545], ["Hf", "1a", 0.5113, 0.5134, 0.4921], ["Ti", "1a", 0.0044, 0.3795, 0.2435], ["Ti", "1a", 0.5012, 0.8626, 0.7501], ["Ti", "1a", 0.5002, 0.8772, 0.2459], ["Ti", "1a", 0.5044, 0.515, 1.0023], ["O", "1a", 0.2124, 0.3056, 0.4047], ["O", "1a", 0.2282, 0.075, 0.1707], ["O", "1a", 0.2414, 0.2994, 0.9241], ["O", "1a", 0.2514, 0.0775, 0.6676], ["O", "1a", 0.2629, 0.5744, 0.1598], ["O", "1a", 0.2825, 0.5877, 0.659], ["O", "1a", 0.2755, 0.7895, 0.9046], ["O", "1a", 0.297, 0.8061, 0.4044], ["O", "1a", 0.7012, 0.8023, 0.0878], ["O", "1a", 0.7207, 0.5807, 0.8464], ["O", "1a", 0.7338, 0.7962, 0.5942], ["O", "1a", 0.7528, 0.5846, 0.327], ["O", "1a", 0.7567, 0.082, 0.3271], ["O", "1a", 0.77, 0.0725, 0.8292], ["O", "1a", 0.7727, 0.3116, 0.0832], ["O", "1a", 0.7896, 0.2965, 0.5833]], "relaxed_in": "r²SCAN", "starting_structure": "a calculated one from the Materials Project"}, "values": {"electron_frohlich_coupling": 6.93, "electron_polaron_binding_meV": null, "electron_polaron_mass_m_e": null, "hole_frohlich_coupling": 4.45, "hole_polaron_binding_meV": 397, "hole_polaron_mass_m_e": null, "mean_longitudinal_polar_phonon_meV": 84}, "ground_state": {"method": "r²SCAN", "program": "dft", "energy_above_hull_meV_per_atom": 29, "magnetic_order": "none"}, "notes_on_the_results": {"notes": ["ε∞ is 5.36 and ε₀ is 35.5, and 1/ε∞ − 1/ε₀, as a mean over directions, is 0.158. The longitudinal polar modes that screen most lie between 50 and 100 meV.", "Electrons, at a point near k = (0.02, −0.06, 0.17): the conductivity mass is 7.9, and α uses ⟨√m⟩² = 11. Summed over the polar modes, α is 6.93, and with a mean phonon of 83 meV the length √(ħ/2mω) is 2.0 Å. The polaron is bound by 667 meV, and its mass is 320. With the band's anisotropy, the coupling adds to the polaron's mass, to first order, as α = 11.20 would in a round band. By direction and band, the masses run from about 2.2 to 120 or more, so one mass stands for them only roughly. The polaron's binding and mass count as no value, since so strongly coupled a carrier may well trap itself and hop, which a large polaron's model doesn't describe. Many carriers would lie further from the edge than the band was followed, so the conductivity mass and the polaron's mass are rough.", "Holes, at Γ: the conductivity mass is 5.3, and α uses ⟨√m⟩² = 4.7. Summed over the polar modes, α is 4.45, and with a mean phonon of 84 meV the length √(ħ/2mω) is 3.1 Å. The polaron is bound by 397 meV, and its mass is 19. With the band's anisotropy, the coupling adds to the polaron's mass, to first order, as α = 5.04 would in a round band. By direction and band, the masses run from about 2.5 to 17 or more, so one mass stands for them only roughly. So heavy a carrier, with so short a length, may really be a small polaron, which this model doesn't describe. The band is no ellipsoid, and by a rough estimate its warping could change the polaron's mass by over a fifth. So the polaron's mass counts as no value. By another interpolation of the bands, summed over the whole zone with any other valleys, the conductivity mass is about 4.8 instead.", "Each band within 0.12 eV of an edge is calculated out to 0.4 Å⁻¹ from it, and interpolated smoothly between the calculated directions. The conductivity mass is from the carriers' mean squared speed in those bands, by Boltzmann's weights. Their kT is set to two fifths of the phonons' energy, so that a parabolic band's current would be carried at that energy.", "For the coupling and the range of masses, a band is taken as a parabola in each direction, which understates α and the polaron's mass where it flattens further out. Where it doesn't reach the phonons' energy, the parabola is fitted where it comes nearest to that, and is rough. In the coupling, a split-off band counts by its Boltzmann factor at 300 K, or is left out if it's over 0.04 eV away and flat in some direction. A polaron's mass is the conductivity mass times the factor that Feynman's whole solution gives for the ellipsoid that best fits its band."]}, "run_times": {"this_property": ["r²SCAN DFPT Γ-point phonons, permittivity and Born charges with their ground state (24 atoms, 32 k-points, further k-points of its own for the field's response): 2.0 min on 16 vCPUs (AMD EPYC).", "r²SCAN single point with band energies, 4 runs (24 atoms, 32 k-points): from 12 s (bands at 15 k-points) to 81 s (bands at 393 k-points) on 16 vCPUs (AMD EPYC), summing to 2.4 min.", "r²SCAN single point with band energies (24 atoms, 32 k-points, bands at 1 k-point): 21 s on 4 vCPUs (AMD EPYC).", "Together these used 71 vCPU-minutes."]}}